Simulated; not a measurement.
{"formula": "Mg3Fe2O5", "space_group": "P-1", "property": "lattice thermal conductivity", "of": {"temperature_K": 300}, "method": {"name": "harmonic phonons by finite displacements in r²SCAN+U", "program": "Our DFT code for the forces and phonopy 4.13 for the interpolation, with our own scripts for the force constants and sums", "known_error": "In our tests of r²SCAN, 11 of 136 crystals with a measured structure had an imaginary mode, and in 7 crystals whose lowest mode was at 20i to 73i cm⁻¹, VASP's lay within 9 cm⁻¹ of it."}, "notes": ["Wavevectors q are in the reciprocal axes of the conventional cell.", "The remaining notes are on the crystal's structure and ground state.", "The crystal's structure is within 0.1 Å of space group C2/m.", "In our tests on oxides, the gap in r²SCAN with a U missed measured ones by 0.5 eV on average, and was about as often too wide as too narrow.", "r²SCAN+U can choose the wrong magnetic order, or give one to a crystal that really has none."], "caution": "Some of these results are doubtful; see the notes after them.", "structure": {"cell": {"a": 4.204, "b": 5.233, "c": 5.254, "alpha": 80.08, "beta": 65.77, "gamma": 66.64}, "sites": [["Mg", "1a", 0, 0, 0], ["Mg", "2i", 0.2025, 0.3952, 0.1967], ["Fe", "2i", 0.4016, 0.7956, 0.4025], ["O", "1d", 0.5, 0, 0], ["O", "2i", 0.0914, 0.2129, 0.6031], ["O", "2i", 0.2897, 0.6112, 0.8141]], "relaxed_in": "r²SCAN+U (U = 2.5 eV on Fe)", "starting_structure": "a calculated one from the Materials Project"}, "values": {"conductivity_W_per_m_K": null}, "ground_state": {"method": "r²SCAN+U", "program": "our DFT code", "energy_above_hull_meV_per_atom": 16, "magnetic_order": "antiferromagnetic"}, "notes_on_the_results": {"notes": ["No conductivity was calculated, since the Boltzmann equation needs every phonon to be real.", "There are imaginary modes at 5 of the 8 wavevectors that were calculated. The lowest calculated mode is 869i cm⁻¹ at q = (1/2, 1/2, 1/2). It has 97% of its kinetic energy on O. O moves furthest. So the crystal, as calculated, would distort at 0 K. But the noise in the force constants is put at 0.28 eV/Å², far above the usual. With a Hubbard U that can mean that the slightest shifts rearrange the electrons, so that the forces aren't proportional to them. The size of that frequency then means little.", "With a Hubbard U, so large an imaginary mode, beside unusually noisy force constants, probably means that the electrons' calculated state is itself unstable, or nearly so, to an order of charges or orbitals that its cell or symmetry leaves out. It then doesn't show that the real crystal distorts. So none of its frequencies counts as a value.", "The remaining notes are on the crystal's structure and ground state.", "Learned potentials relaxed some other structures of this formula and put them higher, and DFT didn't calculate them, so one may still be lower.", "The lowest calculated mixture of competing phases rests on the fitted energy of Fe, with which that metal's compounds are usually off by 0.1 eV for each of its atoms, and seldom by over 0.3. Alloys and other metal-rich compounds of Fe are left out in r²SCAN+U, and one of them might lower the mixture."]}, "run_times": {"this_property": ["Our DFT code, r²SCAN+U single point, 154 runs (spin-polarised): from 18 s (20 atoms, 128 k-points) to 5.0 min (40 atoms, 64 k-points) on 16 vCPUs, summing to 5.4 h.", "Our DFT code, PBEsol+U single point, 4 runs (20 atoms, spin-polarised): from 16 s (36 k-points, light settings) to 22 s (60 k-points) on 4 vCPUs (Intel Xeon), summing to 78 s.", "Our DFT code, PBEsol+U single point (20 atoms, 216 k-points, spin-polarised): 15 s on 16 vCPUs (AMD EPYC).", "Our DFT code, PBEsol+U search for the lowest filling of the orbitals, 2 runs (20 atoms, 18 k-points, spin-polarised, light settings): 14 s to 1.8 min each on 4 vCPUs (Intel Xeon).", "Our DFT code, PBEsol+U relaxation (20 atoms, 60 k-points, spin-polarised, 6 steps): 18 s on 16 vCPUs (Intel Xeon).", "Our DFT code, PBEsol+U single point with band energies, 2 runs (20 atoms, 216 k-points, spin-polarised): 22 s (bands at 30 k-points) and 35 s (bands at 185 k-points) on 16 vCPUs (Intel Xeon).", "Our DFT code, PBEsol+U DFPT permittivity and Born charges with their ground state (20 atoms, 84 k-points, 128-point k-mesh for the field's response in a reduced basis, spin-polarised): 7.3 min on 16 vCPUs (Intel Xeon).", "phonopy, phonon spectrum and thermal properties from given force constants (10 atoms): 7 s on 4 vCPUs (AMD EPYC).", "phonopy, phonon density of states from given force constants (10 atoms): 4 s on 4 vCPUs (AMD EPYC).", "Together these used 90 vCPU-hours."]}}